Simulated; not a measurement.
{"formula": "Rb2PbCe2S6", "space_group": "C2/m", "property": "effective masses", "method": {"name": "r²SCAN+rVV10 without spin–orbit coupling or phonons, as the bare bands' conductivity masses, averaged over each edge's carriers at 300 K", "program": "The DFT code and BoltzTraP2 26.3.1"}, "notes": ["A carrier's mass is the harmonic mean over directions.", "The distance to the next band is the least at one k-point, among the states within 0.1 eV of the edge.", "A density-of-states mass gives the effective density of states at 300 K, and can lie under the conductivity mass where a band isn't parabolic.", "Spin–orbit coupling on its heavy atoms can change the masses markedly.", "Values are capped at 50 mₑ. A heavier mass is only rough, and the interpolation's noise can make it far too light.", "Coordinates of k are in the reciprocal axes of the conventional cell.", "The remaining notes are on the crystal's structure and ground state.", "r²SCAN leaves the 4f electron of trivalent Ce at the Fermi level, which can make an insulator a metal. A partly filled 4f shell has several states in r²SCAN, and a calculation can end in one that is up to 0.1 eV per atom above the lowest."], "caution": "Some of these results are doubtful; see the notes after them.", "values": {"electron_mass_mₑ": "over 50", "electron_masses_by_direction_mₑ": {"along a": 37, "along b": 40, "normal to the ab plane": "over 50"}, "electron_density_of_states_mass_mₑ": 22, "effective_density_of_conduction_states_at_300_K_per_cm3": 2.6e+21, "conduction_bottom_at": "zone-boundary point k = (0, 0, 0.5)", "distance_to_the_next_conduction_band_eV": 0.0, "hole_mass_mₑ": 4.4, "hole_masses_by_direction_mₑ": {"along a": 2.5, "along b": 3.8, "normal to the ab plane": "over 50"}, "hole_density_of_states_mass_mₑ": 7.2, "effective_density_of_valence_states_at_300_K_per_cm3": 4.9e+20, "valence_top_at": "near k = (0.03, 0.24, 0.04)", "distance_to_the_next_valence_band_eV": 0.47}, "structure": {"cell": {"a": 7.142, "b": 12.464, "c": 7.954, "beta": 106.05}, "sites": [["Rb", "4g", 0, 0.1581, 0], ["Pb", "2c", 0, 0, 0.5], ["Ce", "4h", 0, 0.3345, 0.5], ["S", "4i", 0.2972, 0, 0.3059], ["S", "8j", 0.2361, 0.1801, 0.6918]], "relaxed_in": "r²SCAN+rVV10", "starting_structure": "a calculated one from the Alexandria database"}, "ground_state": {"method": "r²SCAN+rVV10", "program": "dft", "energy_above_hull_meV_per_atom": 41, "magnetic_order": "none"}, "notes_on_the_results": {"notes": ["The conduction band comes within 0.02 eV of its bottom at a point near k = (0.03, 0.24, 0.04) too.", "Electrons, whose edge lies at the zone-boundary point k = (0, 0, 0.5): 37.4 mₑ along a, 39.6 along b and 3800 normal to the ab plane, with a harmonic mean of 57. Their band comes within 0.02 eV of that edge at a point near k = (0.03, 0.24, 0.04), where the gap counts as direct. Their density-of-states mass, with all bands and valleys, is 22.0 mₑ. At the edge's own wavevector, the next band lies 0.08 eV higher. Among the states within 0.1 eV of the edge, that vertical distance falls to zero.", "Holes, whose edge lies at a point near k = (0.03, 0.24, 0.04): 2.50 mₑ along a, 3.80 along b and 68 normal to the ab plane, with a harmonic mean of 4.43. Their density-of-states mass, with all bands and valleys, is 7.21 mₑ. At the edge's own wavevector, the next band lies 0.67 eV lower. Among the states within 0.1 eV of the edge, that vertical distance falls to about 0.47 eV.", "HSE06 puts a band edge in another valley, so the masses may differ from these.", "The conduction band may be cerium's 4f, which r²SCAN misplaces.", "The remaining notes are on the crystal's structure and ground state.", "Spin–orbit coupling narrows the gap in r²SCAN+rVV10 little, if at all. In our tests on such compounds of Pb, Bi or Po, that gap was typically 20 to 30% narrower than HSE06's, which may itself be too wide.", "Its Ce comes out tetravalent, with no moment, which is doubtful in a compound without N, O, F or Cl: in our tests Ce was trivalent in all 30 such compounds that had a gap and a measured structure, though most of their formulas ask for that. So the real crystal, if it exists, may have moments on Ce, and then a narrower gap or none, whatever the method's usual error."], "on_the_method": {"known_error": "We have no test on bands as narrow as its electrons' and holes', whose masses depend strongly on the functional, and whose real carriers often hop as small polarons."}}, "run_times": {"this_property": ["r²SCAN+rVV10 single point with band energies, 4 runs (11 atoms, 30 k-points): from 9 s (bands at 53 k-points) to 32 s (bands at 320 k-points) on 16 vCPUs, summing to 66 s.", "r²SCAN+rVV10 single point with band energies (11 atoms, 30 k-points, bands at 1 k-point): 11 s on 4 vCPUs (Intel Xeon).", "BoltzTraP2, band interpolation and Boltzmann transport (11 atoms, 13 bands, 296 irreducible k-points): 6 s on 4 vCPUs (AMD EPYC).", "Together these used 19 vCPU-minutes."]}}